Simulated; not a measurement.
{"formula": "Ru2ZrSn", "space_group": "P4/mmm", "property": "optical response and colour of a metal", "method": {"name": "r²SCAN", "program": "dft", "known_error": "In our tests on 21 metals, its reflectance near 633 nm missed the measured one by 4 percentage points in the median, but by 19 to 28 in copper, TiN and AuAl₂, and in an earlier test by 38 in VN."}, "notes": ["The spectrum is that of independent particles, without local fields or spin–orbit coupling. The free electrons' damping isn't calculated, but taken as 0.1 eV. The transitions between bands are smeared by 0.1 eV, and their lifetimes, which would smooth peaks and dips, are left out.", "A reflectance is a flat surface's at normal incidence, and the colour is that of its mirror reflection in daylight. They and ε are means over polarisations. The film is free-standing and has that mean ε, and the sunlight is AM1.5G. The sphere is far smaller than the wavelength, and a value for a range is a mean over photon energy. The dip is the lowest clear local minimum from 390 to 750 nm, and its place is only rough."], "caution": "Some of these results are doubtful; see the notes after them.", "structure": {"cell": {"a": 4.481, "c": 3.317}, "sites": [["Ru", "2e", 0, 0.5, 0.5], ["Zr", "1a", 0, 0, 0], ["Sn", "1c", 0.5, 0.5, 0]], "relaxed_in": "r²SCAN", "starting_structure": "a calculated one from the Open Quantum Materials Database"}, "values": {"unscreened_plasma_energy_of_free_electrons_eV": null, "polarisation_of_plasmon_and_onset": "none, as they are those of the mean ε", "lowest_plasmon_eV": null, "interband_onset_eV": null, "reflectance_percent": {"450 nm": 48, "550 nm": 48, "633 nm": 48, "650 nm": 48}, "permittivity_at_633_nm": {"ε1": 17, "ε2": 19}, "dip_in_reflectance": {"wavelength_nm": 740, "reflectance_percent": 47}, "interband_ε2": {"0.5 eV": 45, "0.75 eV": 25, "1 eV": 19, "1.25 eV": 19, "1.5 eV": 20, "2 eV": 19, "3 eV": 20, "5 eV": 15}, "colour_CIELAB": {"L*": 75, "a*": 0, "b*": 0, "C*": 0}, "sunlight_absorbed_by_an_opaque_piece_percent": 50, "daylight_through_a_10_nm_film_percent": 21, "width_of_hyperbolic_range_eV": 0.0, "absorption_of_a_small_sphere_in_water_um2_per_um3": {"400 to 700 nm": 7.3, "700 to 1350 nm": 3.8}, "mean_interband_ε2_from_800_to_2500_nm": 23}, "ground_state": {"method": "r²SCAN", "program": "dft", "energy_above_hull_meV_per_atom": 73, "magnetic_order": "none"}, "notes_on_the_results": {"notes": ["In this method it is a semimetal, whose few free carriers depend on how the Fermi level is smeared. Their plasma energy comes out about 1.3 eV (1.1 across c and 1.6 along c), which is too rough to count as a value, and the plasmon gets none either.", "Up to 8 eV, the mean ε₂ of the transitions between bands has local peaks of 53 at 0.4 eV and 27 at 3.3 eV. It is already over 1 at 0.3 eV, the lowest energy that is looked at, so no onset is given.", "At 633 nm, depending on the polarisation, it reflects 50% across c and 45% along c, a contrast of 5 points.", "The absorption of a small sphere of it in water has no strong, clear peak between 0.5 and 5 eV, but rises to 35 μm² per μm³ by 5 eV. The sphere's plasmon needs ε₁ near −3.5 and a small ε₂.", "From 4.00 eV to 4.66 eV, ε₁ is negative for one polarisation and positive for another, and that is the widest of several such stretches. But to count as hyperbolic it has to be larger in size than ε₂ in both, and no such range is 0.05 eV wide. Within that stretch it comes nearest at 4.47 eV, where ε is 1.4 + 16i across c and −1.3 + 15i along c.", "The remaining notes are on the crystal's structure and ground state.", "The crystal lies 73 meV per atom above another structure of this formula, one from the Materials Project in space group Fm-3m."]}, "run_times": {"this_property": ["r²SCAN single point with independent-particle optics (4 atoms, 882 k-points, 441-point k-mesh for the optics, 65 bands, k·p interpolation between the k-points): 26 s on 4 vCPUs (AMD EPYC)."]}}